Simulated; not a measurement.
{"material": "amorphous Al₈₂Si₁₈ oxide", "nominal_atomic_percent": {"Al": 31.66, "O": 61.39, "Si": 6.95}, "how_its_cells_were_made": "The learned potential PET-MAD-S 1.6 cooled 6 melts of about 101 atoms (starting temperature 3100 to 3700 K) at 69 to 82 K/ps, with its pressure corrected to DFT's, to 45% of their starting temperature, and then to 300 K in a few ps. VASP, in r²SCAN+rVV10 without spin, then relaxed each glass's atoms and volume at 0 K. Springs kept the hot anions from pairing. So fast a quench leaves more disorder than a real glass has, and the composition may really crystallise or unmix.", "cell": "Number 1 of 6. One cell's values scatter about the glass's.", "atoms_in_the_cell": {"Al": 32, "O": 62, "Si": 7}, "structure": {"method": "A learned potential's quench, last relaxed in r²SCAN+rVV10 by our DFT code.", "cubic_cell_side_angstrom": 10.425, "positions_angstrom": {"Al": [[2.71, 0.85, 0.67], [0.21, 2.75, 1.07], [4.48, 8.18, 3.71], [3.54, 8.81, 10.14], [0.31, 5.37, 0.91], [7.34, 9.98, 6.34], [6.21, 2.13, 4.41], [0.32, 9.97, 0.13], [2.73, 3.88, 9.79], [3.19, 6.52, 7.75], [4.85, 4.08, 6.59], [3.71, 1.59, 8.11], [1.42, 8.13, 2.15], [8.72, 1.03, 4.09], [10.29, 10.31, 7.15], [4.34, 10.16, 5.79], [3.44, 6.27, 2.22], [0.89, 1.0, 4.92], [2.26, 9.7, 7.98], [1.88, 8.13, 5.38], [7.09, 6.78, 2.73], [0.62, 5.51, 6.18], [10.07, 3.76, 3.89], [4.65, 3.35, 1.42], [6.07, 3.01, 9.21], [8.61, 2.65, 9.41], [4.65, 5.65, 9.94], [8.66, 8.84, 1.77], [8.0, 5.71, 9.32], [7.39, 2.15, 1.58], [9.46, 8.69, 4.31], [6.09, 7.94, 10.39]], "O": [[4.6, 3.95, 9.45], [4.97, 2.64, 3.03], [3.13, 8.0, 2.63], [10.24, 2.0, 3.93], [2.33, 2.71, 8.4], [6.67, 0.58, 1.55], [10.35, 4.12, 2.23], [1.22, 9.21, 6.59], [8.31, 6.74, 7.93], [2.56, 2.91, 3.4], [8.83, 4.12, 5.04], [9.3, 5.74, 0.04], [3.34, 0.35, 9.42], [7.4, 0.98, 5.3], [6.39, 6.2, 9.87], [9.84, 6.68, 5.79], [8.91, 2.48, 0.71], [7.66, 2.29, 3.29], [4.69, 1.21, 4.83], [2.83, 5.59, 9.21], [5.16, 2.51, 7.64], [0.49, 4.29, 7.38], [4.15, 5.02, 1.21], [10.11, 2.23, 8.76], [6.75, 9.09, 9.22], [1.58, 6.42, 1.56], [9.89, 10.34, 5.3], [1.08, 3.96, 0.07], [3.27, 2.56, 0.58], [3.21, 0.4, 6.95], [3.19, 5.52, 3.78], [2.01, 6.61, 6.38], [10.36, 8.65, 1.32], [8.9, 10.07, 0.01], [3.11, 8.25, 8.45], [0.72, 1.58, 6.62], [3.61, 8.61, 5.2], [2.13, 9.4, 0.66], [7.28, 1.43, 9.21], [1.03, 4.49, 4.76], [8.19, 8.51, 5.75], [8.62, 7.56, 3.22], [3.84, 0.65, 2.15], [6.21, 3.03, 0.64], [7.2, 6.11, 5.59], [0.93, 1.14, 0.88], [4.96, 9.44, 0.62], [8.85, 10.02, 3.1], [7.59, 3.96, 8.87], [4.36, 7.3, 0.07], [7.28, 5.08, 3.14], [3.36, 3.69, 5.75], [4.65, 5.67, 7.27], [0.82, 8.3, 3.94], [0.7, 10.08, 8.79], [5.72, 9.69, 6.65], [5.36, 6.86, 3.04], [7.22, 7.93, 1.3], [5.5, 9.54, 3.37], [2.39, 0.6, 4.23], [6.2, 3.74, 5.32], [8.56, 10.24, 7.71]], "Si": [[7.81, 10.26, 9.23], [7.39, 4.76, 4.71], [2.64, 4.2, 4.41], [0.8, 2.78, 7.75], [3.59, 1.61, 3.6], [8.35, 6.97, 6.37], [5.33, 10.25, 1.94]]}}, "density": {"method": "The volume that VASP's r²SCAN+rVV10 gave after the learned potential's quench.", "known_error": "It was 4% from the measured density (root mean square) in 45 oxide glasses and dense films.", "g_per_cm3": 3.01}, "thermal_conductivity": {"method": "Calculated by the harmonic theory of Allen and Feldman, in r²SCAN+rVV10 without spin, by our plane-wave PAW DFT code. That relaxed the cell's atoms again at its volume, to 0.003 eV/Å, and found its force constants by perturbation theory, at 500 eV and Γ. They were interpolated to 4×4×4 wavevectors, with the long-ranged forces of the Born charges. A mode's diffusivity sums its couplings to the others by the heat flux, and we gave that sum's delta function a Gaussian's standard deviation of 1.5 meV, which is four spacings of the lower half of the modes. The modes have Bose–Einstein statistics, and the structure is frozen at every temperature. Anharmonicity, the long free paths of sound waves, any electrons' heat and a film's interfaces are left out.", "known_error": "It usually reads low, and it failed its check on films. For about 55 bulk oxide glasses at room temperature, it gave a median 0.8 of the measured value, and 0.65 to 1.1 for eight in ten. About a quarter of those were measured as diffusivities, which we multiplied by our own heat capacities. For 19 oxide and nitride films the median was 0.8 too, but that range was 0.5 to 1.6, and it predicted the changes between one laboratory's films no better than assuming none. In–Zn and In–Ga–Zn oxides read 0.45 to 0.75, and no oxide of Hf or Zr could be checked. Other temperatures are nearly unchecked, and the cold values can be much lower still, as Si₃N₄'s was at 100 K.", "at_300_k_w_per_m_k": 1.37, "along_x_y_and_z_at_300_k_w_per_m_k": [1.5, 1.38, 1.22], "by_temperature_w_per_m_k": {"100 K": 0.524, "150 K": 0.829, "200 K": 1.06, "250 K": 1.24, "300 K": 1.37, "400 K": 1.54, "500 K": 1.64, "600 K": 1.7}}, "dielectric_response": {"method": "Perturbation theory in r²SCAN+rVV10 by our DFT code, on a shifted 2×2×2 mesh, with the ions' part from the harmonic modes at Γ. One soft mode can dominate that part in a cell.", "known_error": "These weren't themselves checked against measurements. In 356 oxide cells both constants were a median 2% above those of a method in VASP, whose static constant erred by about 25% against measured oxides. That one was 1.6 to 1.8 times too high for five of nine films with much La or Zr, and only 0.4 to 0.6 of the four highest measured constants, those of Nb₂O₅, SrTa₂O₆, LaLuO₃ and a bismuth borate.", "electronic_dielectric_constant": 2.7, "static_dielectric_constant": 8.09, "mean_born_charges_e": {"Al": 2.77, "O": -1.79, "Si": 3.21}}, "run_times": ["r²SCAN+rVV10 relaxation, perturbation theory with a field and Allen–Feldman sums in our DFT code (101 atoms): 373 s on 16 vCPUs (AMD EPYC)."]}